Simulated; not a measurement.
{"formula": "Ba2SrSeO6", "space_group": "Fm-3m", "property": "point defect", "of": {"defect": "La on Sr's site"}, "method": {"name": "r²SCAN supercell at one k-point, searched from several starting structures in PBEsol, corrected for its size, and set against HSE06's band edges", "program": "VASP 6.6.1, with our DFT code for the band edges and the permittivity, and pydefect 0.10.1 for the correction"}, "notes": ["Charges from +1 to −1 were calculated, in a supercell of 60 atoms whose images lie 10.3 Å apart. There, at one mean-value k-point, away from Γ, VASP relaxed ten defect structures with PBEsol, and then, with r²SCAN, the best at each charge that the defect held. A relaxation stops, often at its first step in the second functional, once it is predicted to gain under 4 meV more in the first or 8 meV in the second, and that gain is counted. One that runs out of steps may have up to 50 meV left. The size correction (after Kumagai and Oba) uses a static permittivity of 16.8.", "Where La has a partly filled d or f shell, its levels are less sure, since r²SCAN misplaces such a shell.", "This La has its usual valence at a charge of +1, so at −1 the last electrons may be trapped on the host's atoms beside it. Only the nearest neighbours are listed, so longer bonds may be left out. HSE06 often makes so wide a gap too narrow, by a few tenths of an eV or, in the widest, by over 2 eV, so levels may lie further from one edge or both than is given, and one just inside the true gap may be missed. The edges' error also passes into the formation energies of charged states, and of those with a shallow or localised carrier.", "The remaining notes are on the crystal's structure and ground state.", "The gap in r²SCAN is typically 20 to 30% too narrow, by our tests."], "caution": "Some of these results are doubtful; see the notes after them.", "values": {"host_band_gap_eV": 4.57, "stable_charges": null, "transition_levels": [{"charges": "+1/0", "above_valence_band_eV": null, "below_conduction_band_eV": null}], "formation_energy_with_fermi_level_at_valence_band_top_eV": {"+1": -1.69, "0": null}, "formation_energy_with_fermi_level_in_mid_gap_eV": 0.6, "growth_for_these_energies": {"favours_the_defect": "most", "chemical_potentials_from_elements_at_0_K_eV": {"La": -7.6, "Sr": -5.13}, "in_equilibrium_with": ["O₂ gas at 1000 K and 1 bar", "solid BaO from the Materials Project", "solid BaLa₂O₄ from the Materials Project", "solid BaSeO₃ from the Materials Project"]}}, "structure": {"cell": {"a": 8.379}, "sites": [["Ba", "8c", 0.25, 0.25, 0.25], ["Sr", "4a", 0, 0, 0], ["Se", "4b", 0.5, 0.5, 0.5], ["O", "24e", 0.2838, 0, 0]], "relaxed_in": "r²SCAN", "starting_structure": "a calculated one from the Materials Project"}, "ground_state": {"method": "r²SCAN", "program": "our DFT code", "energy_above_hull_meV_per_atom": 0, "magnetic_order": "none"}, "notes_on_the_results": {"notes": ["Aligned by the mean electrostatic potential, HSE06's valence-band top lies 0.82 eV below r²SCAN's, and its conduction-band bottom 0.38 eV above r²SCAN's, whose gap is 3.37 eV with the supercell's settings. Unless it is said below, a deep level stays put while those edges move, so its depth changes by that edge's shift.", "The level (+1/0) isn't settled: at a charge of 0, the search for a trapped electron found only one that has at most a quarter of its orbital on any one atom, and whose depth this method can't give. Such a carrier can still be a small polaron that one atom shares with its neighbours. By r²SCAN or r²SCAN+rVV10, with the self-interaction taken out, most that we examined had over two thirds of their orbital on seven atoms.", "At a charge of +1, it has 6 O at 2.34 Å, where Sr had 6 O at 2.38 Å. At a charge of −1, it has 6 O at 2.12 to 2.36 Å, where Sr had 6 O at 2.38 Å.", "These further numbers aren't settled. A state at a charge of 0 isn't counted, since a carrier might trap itself more deeply. If it is counted, then by r²SCAN's own states, at +1, 0 and −1, the metastable (+1/0) lies 0.82 eV below the conduction-band bottom. At a charge of 0 the search for a trapped electron found one that is bound by 1.26 eV, but only 23% of it lies on its leading atom. The distortion that traps the electron costs 1.45 eV, so that its light would peak at 1.86 eV.", "At a charge of −1, but for the move of the conduction-band bottom to HSE06's, electrons are bound hardly more deeply than in the perfect crystal, if at all, and may lie on the host. So that charge isn't counted. Whether a charge more negative than 0 is stable isn't known, since that turns on an energy that this method can't give.", "These numbers aren't settled, and are only for information. The charges that came out stable are +1 and −1. With the Fermi level at the valence-band top, the formation energy came out at 2.85 eV or less at a charge of 0 and 5.31 eV at −1. A bound isn't a run's energy, but that of the next charge with a weakly bound carrier added. Counted from the valence-band top, the runs put the level (+1/−1) at 3.50 eV.", "O₂ is taken as no richer than at 1000 K and 1 bar, and all else is at 0 K. With the Fermi level less than 1.69 eV above the valence-band top its energy is below zero, so it would form until it had pushed the Fermi level back."], "on_the_method": {"known_error": "Twenty donors' levels were 0.15 eV from measured ones on average, but the seven deeper than 0.1 eV were 0.4 off and the worst 1.4; formation energies were 0.5 eV off for Schottky and Frenkel pairs, nearly all in halides, and a like calculation of neutral oxygen vacancies was 0.8 eV off."}}, "run_times": {"this_property": ["Our DFT code, r²SCAN single point (10 atoms, 4×4×4 k-mesh): 4 s on 4 vCPUs (AMD EPYC 9R45).", "Our DFT code, HSE06 single point with band energies (10 atoms, 4×4×4 k-mesh, bands at 1 k-point): 20 s on 16 vCPUs (Intel Xeon).", "Our DFT code, r²SCAN single point with band energies (10 atoms, 5×5×5 k-mesh, bands at 4 k-points): 9 s on 4 vCPUs (Intel Xeon).", "Our DFT code, r²SCAN DFPT Γ-point phonons, permittivity and Born charges with their ground state (10 atoms, 4×4×4 k-mesh, further k-points of its own for the field's response): 54 s on 4 vCPUs (Intel Xeon Platinum 8488C).", "pydefect, finite-size charge corrections, 13 runs: 1 to 2 s each on 4 vCPUs (AMD EPYC), summing to 24 s.", "Its runs, timed or not, include those on the perfect crystal, and any on an element, but not those behind its hull of competing phases."]}}